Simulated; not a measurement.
{"series": "A free film of a compound in the phase polar orthorhombic (Pca2₁) with (110) faces, 4 layers of cations thick, at its crystal's own lattice, bare", "what_changes": "the compound", "about": "These values are gathered from the members' own records, and the series may have further members that aren't given here. A pair of members is compared in the methods that have both. The methods disagree on it if two put it in opposite orders, each by more than any stated margin, and it's otherwise too close to tell if one is within that margin. Signs are counted likewise. A percentage is null where the mean size is within the margin. Agreement between methods doesn't show that they're right.", "quantities": [{"quantity": "the mean surface energy of its two faces, in J/m²", "methods_and_checks": ["Single points, in VASP unless another code is named, on r²SCAN+rVV10 structures that the learned potential PET-MAD searched, at 0 K with static nuclei. One-shot HSE06 is HSE06's energy and levels on r²SCAN+rVV10's orbitals, without self-consistency. r²SCAN+rVV10's bare surface energies, as means over Wulff shapes, against 17 measured on oxides, nearly all by calorimetry on powders: 28% off on average (our mark is 25%), and 7 are too large in size; the changes between them are 79% off (mark 50%), and 37 of 49 go the right way. This missed our marks. The measurements disagree too: monoclinic ZrO2 has 3.45 J/m² by its heat of solution (Radha et al., 2009), and 1.93 by that of adsorbing water (Drazin and Castro, 2015). r²SCAN+rVV10's shifts of the outer atoms, against 18 from diffraction on TiO2, Al2O3, MgO and ZnO: 64% off on average (our mark is 40%), and 12 are too large in size; 16 of 18 have the right sign. This missed our marks. A search with twice the effort, from another seed, found a lower form, by over 0.02 J/m², in 0 of 40 bare films that keep their phase. The largest gain was 0.00 J/m², or 0% of their mean surface energy. The records give the forms so found, but a film with no such start may have missed as much."], "members": [{"member": "HfO2", "note": "A film that we count as having left this phase is 0.04 J/m² lower in r²SCAN+rVV10.", "r²SCAN+rVV10": 1.987, "r²SCAN": 1.743, "PBEsol": 1.602, "LDA": 1.794, "one-shot HSE06": 1.591, "HSE06": 1.584}, {"member": "ZrO2", "note": "A film that we count as having left this phase is 0.07 J/m² lower in r²SCAN+rVV10.", "r²SCAN+rVV10": 1.803, "r²SCAN": 1.579, "PBEsol": 1.45, "LDA": 1.646, "one-shot HSE06": 1.455, "HSE06": 1.453}, {"member": "Hf0.5Zr0.5O2", "note": "A film that we count as having left this phase is 0.04 J/m² lower in r²SCAN+rVV10.", "r²SCAN+rVV10": 1.878, "r²SCAN": 1.645, "PBEsol": 1.514, "LDA": 1.708, "one-shot HSE06": 1.513, "HSE06": 1.51}], "agreement": {"margin": 0.02, "all methods": {"on_each_member's_sign": {"agree": 3, "disagree": 0}, "on_each_pair's_order": {"agree": 3, "disagree": 0}}, "r²SCAN against r²SCAN+rVV10": {"on_each_member's_sign": {"agree": 3, "disagree": 0}, "on_each_pair's_order": {"agree": 3, "disagree": 0}, "mean_difference": -0.234, "mean_absolute_difference_as_percent_of_the_mean_size": 12.4, "mean_absolute_difference_in_changes_between_members_as_percent_of_their_mean_size": 10.9}, "PBEsol against r²SCAN+rVV10": {"on_each_member's_sign": {"agree": 3, "disagree": 0}, "on_each_pair's_order": {"agree": 3, "disagree": 0}, "mean_difference": -0.367, "mean_absolute_difference_as_percent_of_the_mean_size": 19.4, "mean_absolute_difference_in_changes_between_members_as_percent_of_their_mean_size": 17.4}, "LDA against r²SCAN+rVV10": {"on_each_member's_sign": {"agree": 3, "disagree": 0}, "on_each_pair's_order": {"agree": 3, "disagree": 0}, "mean_difference": -0.173, "mean_absolute_difference_as_percent_of_the_mean_size": 9.2, "mean_absolute_difference_in_changes_between_members_as_percent_of_their_mean_size": 19.6}, "one-shot HSE06 against r²SCAN+rVV10": {"on_each_member's_sign": {"agree": 3, "disagree": 0}, "on_each_pair's_order": {"agree": 3, "disagree": 0}, "mean_difference": -0.37, "mean_absolute_difference_as_percent_of_the_mean_size": 19.6, "mean_absolute_difference_in_changes_between_members_as_percent_of_their_mean_size": 26.1}, "HSE06 against r²SCAN+rVV10": {"on_each_member's_sign": {"agree": 3, "disagree": 0}, "on_each_pair's_order": {"agree": 3, "disagree": 0}, "mean_difference": -0.374, "mean_absolute_difference_as_percent_of_the_mean_size": 19.8, "mean_absolute_difference_in_changes_between_members_as_percent_of_their_mean_size": 28.8}}}, {"quantity": "the film's energy over the compound's usual crystal, in meV per cation", "methods_and_checks": ["Single points, in VASP unless another code is named, on r²SCAN+rVV10 structures that the learned potential PET-MAD searched, at 0 K with static nuclei. One-shot HSE06 is HSE06's energy and levels on r²SCAN+rVV10's orbitals, without self-consistency. r²SCAN+rVV10's bare surface energies, as means over Wulff shapes, against 17 measured on oxides, nearly all by calorimetry on powders: 28% off on average (our mark is 25%), and 7 are too large in size; the changes between them are 79% off (mark 50%), and 37 of 49 go the right way. This missed our marks. The measurements disagree too: monoclinic ZrO2 has 3.45 J/m² by its heat of solution (Radha et al., 2009), and 1.93 by that of adsorbing water (Drazin and Castro, 2015). r²SCAN+rVV10's shifts of the outer atoms, against 18 from diffraction on TiO2, Al2O3, MgO and ZnO: 64% off on average (our mark is 40%), and 12 are too large in size; 16 of 18 have the right sign. This missed our marks. A search with twice the effort, from another seed, found a lower form, by over 0.02 J/m², in 0 of 40 bare films that keep their phase. The largest gain was 0.00 J/m², or 0% of their mean surface energy. The records give the forms so found, but a film with no such start may have missed as much."], "members": [{"member": "HfO2", "note": "A film that we count as having left this phase is 0.04 J/m² lower in r²SCAN+rVV10.", "r²SCAN+rVV10": 1175.9, "r²SCAN": 1054.2, "PBEsol": 972.1, "LDA": 1070.1, "one-shot HSE06": 977.6, "HSE06": 974.1}, {"member": "ZrO2", "note": "A film that we count as having left this phase is 0.07 J/m² lower in r²SCAN+rVV10.", "r²SCAN+rVV10": 1080.5, "r²SCAN": 965.8, "PBEsol": 893.2, "LDA": 994.9, "one-shot HSE06": 906.3, "HSE06": 905.4}, {"member": "Hf0.5Zr0.5O2", "note": "A film that we count as having left this phase is 0.04 J/m² lower in r²SCAN+rVV10.", "r²SCAN+rVV10": 1118.0, "r²SCAN": 1000.2, "PBEsol": 925.2, "LDA": 1025.3, "one-shot HSE06": 936.0, "HSE06": 934.8}], "agreement": {"margin": 3.0, "all methods": {"on_each_member's_sign": {"agree": 3, "disagree": 0}, "on_each_pair's_order": {"agree": 3, "disagree": 0}}, "r²SCAN against r²SCAN+rVV10": {"on_each_member's_sign": {"agree": 3, "disagree": 0}, "on_each_pair's_order": {"agree": 3, "disagree": 0}, "mean_difference": -118.0, "mean_absolute_difference_as_percent_of_the_mean_size": 10.5, "mean_absolute_difference_in_changes_between_members_as_percent_of_their_mean_size": 7.3}, "PBEsol against r²SCAN+rVV10": {"on_each_member's_sign": {"agree": 3, "disagree": 0}, "on_each_pair's_order": {"agree": 3, "disagree": 0}, "mean_difference": -195.0, "mean_absolute_difference_as_percent_of_the_mean_size": 17.3, "mean_absolute_difference_in_changes_between_members_as_percent_of_their_mean_size": 17.3}, "LDA against r²SCAN+rVV10": {"on_each_member's_sign": {"agree": 3, "disagree": 0}, "on_each_pair's_order": {"agree": 3, "disagree": 0}, "mean_difference": -94.7, "mean_absolute_difference_as_percent_of_the_mean_size": 8.4, "mean_absolute_difference_in_changes_between_members_as_percent_of_their_mean_size": 21.2}, "one-shot HSE06 against r²SCAN+rVV10": {"on_each_member's_sign": {"agree": 3, "disagree": 0}, "on_each_pair's_order": {"agree": 3, "disagree": 0}, "mean_difference": -185.0, "mean_absolute_difference_as_percent_of_the_mean_size": 16.4, "mean_absolute_difference_in_changes_between_members_as_percent_of_their_mean_size": 25.3}, "HSE06 against r²SCAN+rVV10": {"on_each_member's_sign": {"agree": 3, "disagree": 0}, "on_each_pair's_order": {"agree": 3, "disagree": 0}, "mean_difference": -187.0, "mean_absolute_difference_as_percent_of_the_mean_size": 16.6, "mean_absolute_difference_in_changes_between_members_as_percent_of_their_mean_size": 28.0}}}, {"quantity": "the film's gap, in eV", "methods_and_checks": ["Single points, in VASP unless another code is named, on r²SCAN+rVV10 structures that the learned potential PET-MAD searched, at 0 K with static nuclei. One-shot HSE06 is HSE06's energy and levels on r²SCAN+rVV10's orbitals, without self-consistency. The crystals' ionisation energies in HSE06, one-shot or self-consistent, against 9 from photoemission on oxides and GaN: 7% off on average (our mark is 10%), and 3 are too large in size; the changes between them are 71% off (mark 50%), and 24 of 27 go the right way. This missed our marks. A search with twice the effort, from another seed, found a lower form, by over 0.02 J/m², in 0 of 40 bare films that keep their phase. The largest gain was 0.00 J/m², or 0% of their mean surface energy. The records give the forms so found, but a film with no such start may have missed as much. One-shot gaps are wider than self-consistent ones by 10% in TiO2, 32% in CeO2, and within 5% of them in our other compounds that had both."], "members": [{"member": "HfO2", "note": "A film that we count as having left this phase is 0.04 J/m² lower in r²SCAN+rVV10.", "r²SCAN+rVV10": 4.3, "one-shot HSE06": 5.27, "HSE06": 5.16}, {"member": "ZrO2", "note": "A film that we count as having left this phase is 0.07 J/m² lower in r²SCAN+rVV10.", "r²SCAN+rVV10": 4.09, "one-shot HSE06": 5.27, "HSE06": 5.17}, {"member": "Hf0.5Zr0.5O2", "note": "A film that we count as having left this phase is 0.04 J/m² lower in r²SCAN+rVV10.", "r²SCAN+rVV10": 4.12, "one-shot HSE06": 5.32, "HSE06": 5.17}], "agreement": {"margin": 0.05, "all methods": {"on_each_member's_sign": {"agree": 3, "disagree": 0}, "on_each_pair's_order": {"agree": 0, "disagree": 0, "too_close_to_tell": 3}}, "one-shot HSE06 against r²SCAN+rVV10": {"on_each_member's_sign": {"agree": 3, "disagree": 0}, "on_each_pair's_order": {"agree": 0, "disagree": 0, "too_close_to_tell": 3}, "mean_difference": 1.12, "mean_absolute_difference_as_percent_of_the_mean_size": 26.8, "mean_absolute_difference_in_changes_between_members_as_percent_of_their_mean_size": 109.5}, "HSE06 against r²SCAN+rVV10": {"on_each_member's_sign": {"agree": 3, "disagree": 0}, "on_each_pair's_order": {"agree": 0, "disagree": 0, "too_close_to_tell": 3}, "mean_difference": 0.997, "mean_absolute_difference_as_percent_of_the_mean_size": 23.9, "mean_absolute_difference_in_changes_between_members_as_percent_of_their_mean_size": 104.8}}}, {"quantity": "the crystal's ionisation energy through the film's faces, as their mean, in eV", "methods_and_checks": ["Single points, in VASP unless another code is named, on r²SCAN+rVV10 structures that the learned potential PET-MAD searched, at 0 K with static nuclei. One-shot HSE06 is HSE06's energy and levels on r²SCAN+rVV10's orbitals, without self-consistency. The crystals' ionisation energies in HSE06, one-shot or self-consistent, against 9 from photoemission on oxides and GaN: 7% off on average (our mark is 10%), and 3 are too large in size; the changes between them are 71% off (mark 50%), and 24 of 27 go the right way. This missed our marks. A search with twice the effort, from another seed, found a lower form, by over 0.02 J/m², in 0 of 40 bare films that keep their phase. The largest gain was 0.00 J/m², or 0% of their mean surface energy. The records give the forms so found, but a film with no such start may have missed as much. One-shot gaps are wider than self-consistent ones by 10% in TiO2, 32% in CeO2, and within 5% of them in our other compounds that had both."], "members": [{"member": "HfO2", "note": "A film that we count as having left this phase is 0.04 J/m² lower in r²SCAN+rVV10.", "r²SCAN+rVV10": 6.25, "one-shot HSE06": 7.0, "HSE06": 6.94}, {"member": "ZrO2", "note": "A film that we count as having left this phase is 0.07 J/m² lower in r²SCAN+rVV10.", "r²SCAN+rVV10": 6.13, "one-shot HSE06": 6.88, "HSE06": 6.81}, {"member": "Hf0.5Zr0.5O2", "note": "A film that we count as having left this phase is 0.04 J/m² lower in r²SCAN+rVV10.", "r²SCAN+rVV10": 6.17, "one-shot HSE06": 6.92, "HSE06": 6.86}], "agreement": {"margin": 0.05, "all methods": {"on_each_member's_sign": {"agree": 3, "disagree": 0}, "on_each_pair's_order": {"agree": 2, "disagree": 0, "too_close_to_tell": 1}}, "one-shot HSE06 against r²SCAN+rVV10": {"on_each_member's_sign": {"agree": 3, "disagree": 0}, "on_each_pair's_order": {"agree": 2, "disagree": 0, "too_close_to_tell": 1}, "mean_difference": 0.75, "mean_absolute_difference_as_percent_of_the_mean_size": 12.1, "mean_absolute_difference_in_changes_between_members_as_percent_of_their_mean_size": 0.0}, "HSE06 against r²SCAN+rVV10": {"on_each_member's_sign": {"agree": 3, "disagree": 0}, "on_each_pair's_order": {"agree": 2, "disagree": 0, "too_close_to_tell": 1}, "mean_difference": 0.687, "mean_absolute_difference_as_percent_of_the_mean_size": 11.1, "mean_absolute_difference_in_changes_between_members_as_percent_of_their_mean_size": 8.3}}}, {"quantity": "the mean surface stress, in N/m", "methods_and_checks": ["Single points, in VASP unless another code is named, on r²SCAN+rVV10 structures that the learned potential PET-MAD searched, at 0 K with static nuclei. One-shot HSE06 is HSE06's energy and levels on r²SCAN+rVV10's orbitals, without self-consistency. It hasn't been checked against measurements. A search with twice the effort, from another seed, found a lower form, by over 0.02 J/m², in 0 of 40 bare films that keep their phase. The largest gain was 0.00 J/m², or 0% of their mean surface energy. The records give the forms so found, but a film with no such start may have missed as much."], "members": [{"member": "HfO2", "note": "A film that we count as having left this phase is 0.04 J/m² lower in r²SCAN+rVV10.", "r²SCAN+rVV10": -1.06}, {"member": "ZrO2", "note": "A film that we count as having left this phase is 0.07 J/m² lower in r²SCAN+rVV10.", "r²SCAN+rVV10": -0.93}, {"member": "Hf0.5Zr0.5O2", "note": "A film that we count as having left this phase is 0.04 J/m² lower in r²SCAN+rVV10.", "r²SCAN+rVV10": -0.98}]}, {"quantity": "the polar shift in the film's middle, as a percentage of the crystal's", "methods_and_checks": ["Single points, in VASP unless another code is named, on r²SCAN+rVV10 structures that the learned potential PET-MAD searched, at 0 K with static nuclei. One-shot HSE06 is HSE06's energy and levels on r²SCAN+rVV10's orbitals, without self-consistency. It hasn't been checked against measurements. A search with twice the effort, from another seed, found a lower form, by over 0.02 J/m², in 0 of 40 bare films that keep their phase. The largest gain was 0.00 J/m², or 0% of their mean surface energy. The records give the forms so found, but a film with no such start may have missed as much."], "members": [{"member": "HfO2", "note": "A film that we count as having left this phase is 0.04 J/m² lower in r²SCAN+rVV10.", "r²SCAN+rVV10": 88.0}, {"member": "ZrO2", "note": "A film that we count as having left this phase is 0.07 J/m² lower in r²SCAN+rVV10.", "r²SCAN+rVV10": 87.0}, {"member": "Hf0.5Zr0.5O2", "note": "A film that we count as having left this phase is 0.04 J/m² lower in r²SCAN+rVV10.", "r²SCAN+rVV10": 88.0}]}]}